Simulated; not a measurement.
{"formula": "Hf2Pt2InSb", "space_group": "I-42d", "property": "band gap under pressure", "method": {"name": "r²SCAN, from cells of slightly less and more volume with the shape and atoms relaxed, at 0 K", "program": "dft", "known_error": "In our tests of r²SCAN on nine mostly stiff crystals without moments, the gap's dE/d ln V was on average 1.0 eV from the measured one and its dE/dP 7 meV per GPa, though a soft crystal's error per GPa can be many times that."}, "notes": ["The slopes leave out spin–orbit coupling, which can change them.", "The remaining notes are on the crystal's structure and ground state.", "In an intermetallic compound, boride, carbide or silicide of a transition metal, the gap in r²SCAN can be too wide as well as too narrow."], "values": {"gap_slope_with_pressure_meV_per_GPa": 9.7, "gap_slope_with_log_volume_eV": -1.44, "least_direct_gap_slope_with_log_volume_eV": -1.44, "hydrostatic_bulk_modulus_GPa": 149}, "structure": {"cell": {"a": 6.342, "c": 12.727}, "sites": [["Hf", "8c", 0, 0, 0.2451], ["Pt", "8d", 0.2553, 0.25, 0.125], ["In", "4a", 0, 0, 0], ["Sb", "4b", 0, 0, 0.5]], "relaxed_in": "r²SCAN", "starting_structure": "a calculated one from the Open Quantum Materials Database"}, "ground_state": {"method": "r²SCAN", "program": "dft", "energy_above_hull_meV_per_atom": 0, "band_gap_eV": 1.01, "band_gap_with_spin_orbit_eV": 0.92, "magnetic_order": "none"}, "notes_on_the_results": {"notes": ["With 2% less and more volume (steps of 0.02 in ln V), and the shape and atoms relaxed, the pressure changes by +3.11 and −2.83 GPa, which is a bulk modulus of 149 GPa. Each 1% of volume changes a by 0.33% and c by 0.34%.", "The r²SCAN gap changes by +29 meV when squeezed and by −28 meV when stretched, so dE/d ln V is −1.44 eV and dE/dP is 9.7 meV per GPa.", "The gap stays direct, so the least direct gap has nearly the same slope."]}, "run_times": {"this_property": ["r²SCAN relaxation in a fixed cell, 5 runs (12 atoms, 147 k-points): from 10 s (1 step) to 19 s (4 steps) on 16 vCPUs (AMD EPYC), summing to 77 s.", "r²SCAN single point with band energies, 3 runs (12 atoms, bands at 31 k-points): from 17 s (36 k-points) to 27 s (5×5×5 k-mesh) on 4 vCPUs (AMD EPYC), summing to 62 s.", "Together these used 25 vCPU-minutes."]}}